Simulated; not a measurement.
{"formula": "Li5CuF8", "space_group": "R-3m", "property": "refractive index and optical absorption", "method": {"name": "r²SCAN by independent particles, moved to HSE06's gap, without excitons, local fields, phonons or spin–orbit coupling", "program": "dft", "known_error": "We have no test on magnets, and in our tests on 54 other crystals with direct gaps over 1.2 eV, it missed the refractive index measured below the gap by 3% on average."}, "notes": ["In a magnet one shift for all transitions is crude, and those within an ion's own shell, which colour many such crystals, are missing.", "The onsets share the error of HSE06's gap. In our tests on 44 magnetic insulators of 3d metals, HSE06 missed the measured gap, mostly an edge of absorption, by 0.7 eV on average, and was usually too wide.", "The remaining notes are on the crystal's structure and ground state.", "r²SCAN can choose the wrong magnetic order, or give one to a crystal that really has none."], "caution": "Some of these results are doubtful; see the notes after them.", "values": {"refractive_index_at_long_wavelengths": 1.5, "electronic_permittivity": 2.25, "refractive_index_at_589_nm": 1.53, "refractive_index_at_589_nm_by_polarisation": {"across c": 1.52, "along c": 1.54}, "birefringence_at_long_wavelengths": 0.015, "birefringence_at_589_nm": 0.017, "abbe_number": 23, "onset_of_direct_absorption_at_1_per_μm_eV": 3.84, "onset_above_band_gap_eV": 0.25, "onset_of_direct_absorption_at_10_per_μm_eV": 4.08, "direct_absorption_at_589_nm_per_μm": 0, "efficiency_of_an_ideal_solar_cell_0.5_μm_thick_by_direct_absorption_percent": 0.2}, "structure": {"cell": {"a": 5.709, "c": 14.452}, "sites": [["Li", "6c", 0, 0, 0.359], ["Li", "9d", 0.5, 0, 0.5], ["Cu", "3a", 0, 0, 0], ["F", "6c", 0, 0, 0.2338], ["F", "18h", 0.1545, 0.8455, 0.0772]], "relaxed_in": "r²SCAN", "starting_structure": "a calculated one from the Materials Project"}, "ground_state": {"method": "r²SCAN", "program": "dft", "energy_above_hull_meV_per_atom": 9, "magnetic_order": "antiferromagnetic"}, "notes_on_the_results": {"notes": ["Every transition is moved up by 1.72 eV, which makes the least direct gap 3.70 eV, as in HSE06. The band gap in HSE06 is 3.58 eV, and without phonons nothing is absorbed between the two.", "The transition across r²SCAN's least direct gap is forbidden or nearly so: its Kane energy 2|p|²/m is under 0.01 eV. No transition at that point up to 3.0 eV higher has a mean Kane energy of 1 eV.", "Some polarisation reaches 1 per μm at 3.80 eV, and at 3.90 eV all of them do, a spread of 0.11 eV. By axis, it is first reached at 3.86 eV across c and 3.81 eV along c.", "Up to 11 eV, the mean ε₂, smoothed by 0.1 eV, has peaks of 0.66 at 4.1 eV, 3.8 at 5.3 eV and 2.8 at 6.6 eV.", "The order of its spins splits polarisations that the given structure makes alike, so the spread of the onsets is unsure, and the birefringence may owe something to that order.", "The remaining notes are on the crystal's structure and ground state.", "Learned potentials relaxed some other structures of this formula and put them higher, and DFT didn't calculate them, so one may still be lower.", "Without a U, the gap in r²SCAN of a compound with moments on an open d shell can be several times too narrow."]}, "run_times": {"this_property": ["HSE06 single point with band energies (28 atoms, 24 k-points, bands at 5 k-points, spin-polarised): 57 s on 16 vCPUs (AMD EPYC).", "r²SCAN single point with independent-particle optics (28 atoms, 216 k-points, 157 bands, k·p interpolation between the k-points, spin-polarised): 44 s on 16 vCPUs (AMD EPYC).", "r²SCAN single point with independent-particle optics (28 atoms, 216 k-points, 1 k-point for the optics, 37 empty bands, spin-polarised): 56 s on 16 vCPUs (AMD EPYC).", "Together these used 42 vCPU-minutes."]}}